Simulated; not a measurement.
{"formula": "CH10AlFN2O6P2", "space_group": "Cmcm", "property": "point defect", "of": {"defect": "N vacancy"}, "method": {"name": "r²SCAN+rVV10 supercell at one k-point, searched from several starting structures in PBEsol, corrected for its size, and set against HSE06's band edges", "program": "VASP 6.6.1, with our DFT code for the band edges and the permittivity, and pydefect 0.10.1 for the correction", "known_error": "Seven anion vacancies' levels were 0.6 eV from measured ones on average; formation energies were 0.5 eV off for Schottky and Frenkel pairs, nearly all in halides, and a like calculation of neutral oxygen vacancies was 0.8 eV off."}, "notes": ["Charges from +3 to −1 were calculated, in a supercell of 92 atoms whose images lie 9.1 Å apart. There, at one mean-value k-point, away from Γ, VASP relaxed 16 defect structures with PBEsol, and then, with r²SCAN+rVV10, the best at each charge that the defect held. A relaxation stops, often at its first step in the second functional, once it is predicted to gain under 4 meV more in the first or 8 meV in the second, and that gain is counted. One that runs out of steps may have up to 50 meV left. The size correction (after Kumagai and Oba) uses a static permittivity of 4.6 to 5.6 by axis.", "Only the nearest neighbours are listed, so longer bonds may be left out.", "The remaining notes are on the crystal's structure and ground state.", "The gap in r²SCAN+rVV10 is typically 20 to 30% too narrow, by our tests."], "caution": "Some of these results are doubtful; see the notes after them.", "values": {"stable_charges": null, "transition_levels": null, "formation_energy_with_fermi_level_at_valence_band_top_eV": null, "formation_energy_with_fermi_level_in_mid_gap_eV": null}, "structure": {"cell": {"a": 16.613, "b": 7.374, "c": 7}, "sites": [["N", "8g", 0.1782, 0.238, 0.25], ["H", "8f", 0, 0.5167, 0.6261], ["H", "8g", 0.1764, 0.3792, 0.25], ["H", "8g", 0.2373, 0.1919, 0.25], ["H", "16h", 0.1477, 0.1944, 0.1301], ["Al", "4a", 0, 0, 0], ["C", "4c", 0, 0.5726, 0.25], ["P", "8g", 0.0885, 0.7166, 0.25], ["O", "8g", 0.1652, 0.6086, 0.25], ["O", "16h", 0.0807, 0.1639, 0.5701], ["F", "4c", 0, 0.0935, 0.25]], "relaxed_in": "r²SCAN+rVV10", "starting_structure": "a measured one from the Crystallography Open Database"}, "ground_state": {"method": "r²SCAN+rVV10", "program": "our DFT code", "energy_above_hull_meV_per_atom": 0, "magnetic_order": "none"}, "notes_on_the_results": {"notes": ["The band edges are HSE06's, by our DFT code, 7.3 eV apart. Aligned by the mean electrostatic potential, HSE06's valence-band top lies 0.71 eV below r²SCAN+rVV10's, and its conduction-band bottom 0.45 eV above r²SCAN+rVV10's, whose gap is 6.17 eV with the supercell's settings. Unless it is said below, a deep level stays put while those edges move, so its depth changes by that edge's shift.", "The defect's levels aren't settled, since at a charge of −1 a run didn't finish or didn't settle.", "The study goes on without counting those runs of the defect, so none of the numbers below is settled. As the Fermi level rises through the gap, the defect's charge goes from +3 to +1, then −1. (+3/+1) lies 1.84 eV above the valence-band top and 5.50 eV below the conduction-band bottom. It takes more than one electron at once (negative U), and there the charge +2 lies 1.30 eV higher. (+1/−1) lies 3.55 eV above the valence-band top and 3.79 eV below the conduction-band bottom. It takes more than one electron at once (negative U), and there the charge 0 lies 1.37 eV higher with its hole self-trapped (and its self-interaction taken out).", "At a charge of +3, one H atom nearby moves 1.5 Å away from the site, and then has 1 O at 0.98 Å, while 2 other H atoms move 1.1 to 1.2 Å away from the site. At a charge of +1, one H atom nearby moves 1.1 Å away from the site, and then has 1 O at 0.98 Å, while 3 other H atoms move 0.8 Å. At a charge of −1, one H atom nearby moves 1.7 Å away from the site, and then has 1 H at 0.74 Å, while 3 other H atoms move 1.0 to 1.5 Å.", "Formation energy, not settled: 2.62 eV with the Fermi level in mid-gap (−4.49 eV at the valence-band top and −1.05 eV at the conduction-band bottom), with a chemical potential, counted from the element at 0 K, of −1.03 eV for N, in equilibrium with elemental C, N₂ gas at 1000 K and 1 bar, solid AlF₃ from the Materials Project and solid AlP₃O₉ from the Materials Project. By these energies the crystal can't form from F₂, H₂, N₂ and O₂ at 1000 K and 1 bar (−1.09 eV for F, −0.71 eV for H, −1.03 eV for N and −1.10 eV for O), so the growth that needs the least of those gases is taken, whether or not it is the best. Where the energy is below zero, the defect would form until it had moved the Fermi level.", "At a charge of −1 at least one starting structure didn't settle, or rearranged the whole cell, and is left out.", "These further numbers aren't settled. The distortion that traps the hole costs 1.25 eV, so that its light would peak at 3.91 eV."]}, "run_times": {"this_property": ["Our DFT code, r²SCAN single point (46 atoms, 24 k-points): 11 s on 4 vCPUs (AMD EPYC).", "Our DFT code, r²SCAN single point (46 atoms, 90 k-points): 11 s on 16 vCPUs (AMD EPYC).", "Our DFT code, r²SCAN single point with band energies, 2 runs (46 atoms, 24 k-points): 8 s (bands at 18 k-points) and 11 s (bands at 33 k-points) on 16 vCPUs (AMD EPYC).", "Our DFT code, HSE06 single point with band energies (46 atoms, 3×3×3 k-mesh, bands at 2 k-points): 2.1 min on 16 vCPUs (AMD EPYC).", "Our DFT code, r²SCAN single point with band energies (46 atoms, 48 k-points, bands at 4 k-points): 8 s on 16 vCPUs (AMD EPYC).", "Our DFT code, r²SCAN DFPT Γ-point phonons, permittivity and Born charges with their ground state (46 atoms, 24 k-points, further k-points of its own for the field's response): 65 s on 16 vCPUs (AMD EPYC).", "pydefect, finite-size charge corrections, 28 runs: 2 to 5 s each on 4 vCPUs, summing to 80 s.", "Its runs, timed or not, include those on the perfect crystal, and any on an element, but not those behind its hull of competing phases."]}}